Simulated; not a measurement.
{"formula": "BaWO4", "space_group": "I4_1/a", "property": "band gap's change with temperature", "method": {"name": "the non-adiabatic theory of Allen, Heine and Cardona, with r²SCAN's electrons and harmonic phonons from displaced atoms in a supercell, and a learned potential's thermal expansion", "program": "VASP 6.6.1, with our DFT code for the Born charges, the electronic permittivity and the expansion's effect on the gap; UPET 0.3.1 for the learned potentials; phonopy 4.13.0 to test the phonons; and our own scripts for the force constants, the longest polar waves, Fröhlich's estimate and the expansion", "known_error": "In our tests on tetrahedral group IV, III–V and II–VI semiconductors, 12 slopes near 300 K were typically 12% off measurement, mostly too gentle, and 15 zero-point shifts 40% off (most against the values in Miglio et al., arXiv:2011.12765), mostly too large in size, but other crystals may err far more: in LiH the method missed nearly all of the gap's measured fall from 0 to 300 K."}, "notes": ["Each shift, and each change of the cell, is from the static crystal, whose atoms are at rest. A band edge's shift is positive upward in energy. The edges' wave vectors are the ground state's, and a real or warm crystal may order its valleys otherwise. Excitons, spin–orbit coupling and the phonons' anharmonicity are left out.", "The thermal expansion is by the quasi-harmonic approximation to first order, in the learned potential PET-OMAD, on a structure that the potential relaxed and DFT didn't. Its strains are put on the cell that is given, and DFT gives their effect on the gap.", "Such potentials' expansions are typically 10 to 20% off measurement, and sometimes far more, and they often err on which axis expands more.", "The phonons were calculated in one supercell, of 96 atoms and with one wave vector for its electrons, and interpolated to a mesh of 14×14×14, with a correction for longer polar waves.", "A broadening of the levels by 20 meV leaves the polar phonons' part of the slope unsure by about 20%, and usually too steep.", "With W, spin–orbit coupling can change an edge and its shift.", "Fröhlich's binding, αħω, is what the field of the polar phonons alone would give a carrier at its band edge, and is only for comparison. Its mass is the square of the mean of √m over directions and over the edge's bands, a polar phonon's energy from the edge.", "A band edge's k is in the reciprocal vectors of the cell that is given.", "The gap at 300 K is the ground state's gap without spin–orbit coupling plus the shift, so it has that gap's error.", "The remaining notes are on the crystal's structure and ground state.", "In a wide-gap oxide of Ti, V, Nb, Ta, Mo or W, the gap in r²SCAN is typically 0 to 15% below the measured edge of absorption, by our tests."], "caution": "Some of these results are doubtful; see the notes after them.", "structure": {"origin_choice": 2, "cell": {"a": 5.644, "c": 12.683}, "sites": [["Ba", "4a", 0, 0.25, 0.125], ["W", "4b", 0, 0.25, 0.625], ["O", "16f", 0.125, 0.0197, 0.7036]], "relaxed_in": "r²SCAN", "starting_structure": "a calculated one from the Materials Project"}, "values": {"slope_at_300_K_meV_per_K": -1.56, "zero_point_shift_meV": -658, "shift_at_300_K_meV": -958, "change_from_0_to_300_K_meV": -300, "band_gap_at_300_K_in_r²SCAN_eV": 4.3, "by_vibrations_at_a_fixed_lattice": {"slope_at_300_K_meV_per_K": -1.56, "zero_point_shift_meV": -658, "shift_at_300_K_meV": -959}, "by_thermal_expansion": {"slope_at_300_K_meV_per_K": 0.0, "zero_point_shift_meV": 0, "shift_at_300_K_meV": 1}, "valence_edge_at_a_fixed_lattice": {"at": "Γ", "slope_at_300_K_meV_per_K": 0.76, "zero_point_shift_meV": 302, "shift_at_300_K_meV": 457}, "conduction_edge_at_a_fixed_lattice": {"at": "the zone-boundary point k = (0, 0, 1)", "slope_at_300_K_meV_per_K": -0.8, "zero_point_shift_meV": -356, "shift_at_300_K_meV": -503}, "frohlich_coupling": {"hole": 7.8, "electron": 5.5}, "frohlich_binding_meV": {"hole": 304, "electron": 215}, "frohlich_mass_m_e": {"hole": 4.2, "electron": 2.1}, "mean_electronic_permittivity": 3.3, "mean_static_permittivity": 8.6, "mean_polar_phonon_meV": 39, "mean_phonon_meV": 42, "rms_displacement_along_one_axis_pm": {"O": {"0 K": 6.5, "300 K": 12.0}, "Ba": {"0 K": 3.7, "300 K": 9.4}, "W": {"0 K": 3.3, "300 K": 8.9}}, "volume_change_in_a_learned_potential_percent": {"0 K": 0.56, "300 K": 1.3}, "axes_change_at_300_K_in_a_learned_potential_percent": {"a": 0.35, "c": 0.6}}, "measured": ["Measured: static permittivity 8 (ceramic, microwave frequency).", "Measured: static permittivity 8.2 (ceramic, microwave)."], "ground_state": {"method": "r²SCAN", "program": "our DFT code", "energy_above_hull_meV_per_atom": 0, "band_gap_eV": 5.25, "band_gap_with_spin_orbit_eV": 5.2, "magnetic_order": "none"}, "notes_on_the_results": {"notes": ["Relaxed again for the vibrations, in the same cell, the atoms move by up to 0.01 Å.", "A second learned potential, PET-MAD, gives its own expansion, likewise of a structure that it relaxed, which moves the gap by −1 meV at 0 K and +1 meV at 300 K, with a slope of +0.002 meV/K.", "Halving that mesh moves the shifts at 0 and 300 K by 12 and 6 meV, and the slope by 0.02 meV/K.", "A hole couples so strongly that it may well trap itself, which this theory leaves out.", "The conduction edge's shift was taken 0.07 Å⁻¹ from it, at the nearest point that the sums' meshes hold, which makes it less sure.", "In VASP's runs for the vibrations, the gap between the wave vectors of the ground state's edges is 5.15 eV before any shift.", "The remaining notes are on the crystal's structure and ground state.", "The crystal's relaxation began in space group C2/c with 12 atoms in the primitive cell, and ended within 0.03 Å of the higher symmetry of space group I4_1/a."]}, "run_times": {"this_property": ["Our DFT code, r²SCAN single point, 8 runs (12 atoms): from 8 s (45 k-points) to 22 s (180 k-points) on 4 vCPUs (AMD EPYC), summing to 2.3 min.", "Our DFT code, r²SCAN DFPT permittivity and Born charges with their ground state (12 atoms, 45 k-points, further k-points of its own for the field's response): 12 s on 16 vCPUs (AMD EPYC).", "The learned potential PET-OMAD, relaxation, and quasi-harmonic phonons in supercells (12-atom unit cell): 79 s on 4 vCPUs (AMD EPYC).", "Our DFT code, r²SCAN single point with band energies, 13 runs (12 atoms, 45 k-points): from 9 s (bands at 20 k-points) to 18 s (bands at 52 k-points) on 4 vCPUs (AMD EPYC), summing to 2.8 min.", "The learned potential PET-MAD, relaxation, and quasi-harmonic phonons in supercells (12-atom unit cell): 2.5 min on 4 vCPUs (AMD EPYC)."]}}